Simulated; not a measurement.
{"formula": "Cs2SnBr6", "space_group": "Fm-3m", "property": "the gap and the moments in HISS, a hybrid with two range separations", "method": {"name": "a middle-range hybrid, starting from the crystal as relaxed in r²SCAN+rVV10", "program": "dft", "run_in": "HISS", "in_general": "HISS has exact exchange only at middle range (Lucero et al., 2012). Spin–orbit coupling and zero-point motion are left out. Allowing for those, in our tests it usually beat HSE06 in main-group semiconductors above 1.5 eV (tetrahedral ones mostly within 0.3), copper and silver halides, and wide-gap ionic crystals, though there it stays too narrow. Narrower gaps were too wide, and transition-metal oxides' by up to 3 eV. The DFT code gives the levels and the moments, and our own scripts find the band edges among them.", "caveats": ["The authors of HISS fitted its three parameters partly to the band gaps of a small set of solids, and this crystal may have been among them."]}, "notes": ["The DFT code calculated the crystal as relaxed in r²SCAN+rVV10, with no atom moved, in HISS, which has exact exchange only at middle range, on PBE: at most 36%, where two electrons are 0.8 Å apart, and none where they meet or are far apart."], "values": {"band_gap_by_HISS_in_eV": 2.81, "excess_of_the_least_direct_gap_over_the_band_gap_by_HISS_in_eV": 0}, "structure": {"cell": {"a": 10.778}, "sites": [["Cs", "8c", 0.25, 0.25, 0.25], ["Sn", "4a", 0, 0, 0], ["Br", "24e", 0.2434, 0, 0]], "relaxed_in": "r²SCAN+rVV10", "starting_structure": "a calculated one from the Materials Project"}, "notes_on_the_results": {"notes": ["Band gap (HISS): 2.81 eV, direct, at Γ. r²SCAN+rVV10's own gap is 1.66 eV, and direct."]}, "run_times": {"this_calculation": ["HISS single point with band energies (9 atoms, 3×3×3 k-mesh, bands at 3 k-points): 25 s on 16 vCPUs (AMD EPYC)."]}}